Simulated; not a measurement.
{"formula": "Eu2BN2Cl", "space_group": "R-3m", "property": "relaxed structure and formation energy", "method": {"name": "r²SCAN", "program": "dft", "known_error": "On compounds other than oxides and halides in our tests, it missed measured formation enthalpies by 0.06 eV per atom and volumes by 1.6% on average. Its competing phases and elements may have used any of our builds. Put on one zero, their energies agreed within 0.13 meV per atom in nine of ten, but about one magnetic run in fifty ended in another state."}, "notes": ["A learned potential took the relaxation's first steps, and DFT finished it. No distortion of lower symmetry was looked for, except any that an order of spins or orbitals brings, so the crystal may be unstable against one.", "The hull is built from a list of measured and predicted phases of these elements, in the same method. Most of those were relaxed by a learned potential and then loosely by DFT, which in a few left the potential's cell as it was.", "r²SCAN can make the volume of a compound of divalent Eu 5% too small.", "r²SCAN can choose the wrong magnetic order in a metal."], "caution": "Some of these results are doubtful; see the notes after them.", "structure": {"cell": {"a": 3.988, "c": 25.759}, "sites": [["Eu", "6c", 0, 0, 0.2475], ["B", "3a", 0, 0, 0], ["N", "6c", 0, 0, 0.0521], ["Cl", "3b", 0, 0, 0.5]], "relaxed_in": "r²SCAN", "before_relaxation": {"source": "a calculated one, made by putting other elements into a structure from the Materials Project or the Crystallography Open Database and relaxing it with the learned potential PET-OMat", "space_group": "R-3m", "cell": {"a": 4.011, "c": 25.927}, "sites": [["Eu", "6c", 0, 0, 0.2483], ["B", "3a", 0, 0, 0], ["N", "6c", 0, 0, 0.0521], ["Cl", "3b", 0, 0, 0.5]]}}, "values": {"formation_energy_eV_per_atom": -1.688, "energy_above_hull_meV_per_atom": 0, "cohesive_energy_eV_per_atom": 5.26, "band_gap_eV": 0.0, "states_at_fermi_level_per_eV_per_atom": 0.04, "unenhanced_sommerfeld_coefficient_mJ_per_K2_per_mol_of_atoms": 0.1, "density_g_per_cm3": 5.31, "volume_Å3_per_atom": 19.71, "magnetic_order": "ferromagnetic", "kind_of_order_is_decided_in_this_method": false, "net_moment_μB_per_formula_unit": 14.0, "dimensions_of_bonding": 3, "is_polar": false, "nearest_neighbours_Å": {"B–N": 1.34, "Eu–N": 2.46, "Eu–Cl": 3.1}, "neighbours": {"Eu": "3 N at 2.46 Å and 3 Cl at 3.10 Å [EuN₃Cl₃ octahedron, angles 80 to 108°]", "B": "2 N at 1.34 Å (180° apart)", "N": "1 B at 1.34 Å and 3 Eu at 2.46 Å", "Cl": "6 Eu at 3.10 Å"}, "shortest_distances_of_other_pairs_Å": {"Eu–B": 3.19, "Eu–Eu": 3.99}, "lowest_mixture_of_other_formulas": [{"formula": "Eu3B2N4", "space_group": "P2_12_12_1", "share_of_atoms": 0.75, "formation_energy_eV_per_atom": -1.291, "structure_is_by_analogy": true}, {"formula": "EuCl2", "space_group": "P4/n", "share_of_atoms": 0.25, "formation_energy_eV_per_atom": -2.755, "structure_is_by_analogy": true}], "energy_above_that_mixture_meV_per_atom": -31}, "notes_on_the_results": {"notes": ["The states at the Fermi level are averaged over about 0.1 eV. Its bands overlap so little that this average may be what gives it most of them, so they and the Sommerfeld coefficient are only rough.", "Through its 3 N and 3 Cl, Eu shares edges with 9 Eu, and corners with 3 Eu (Eu–Cl–Eu 180°). That count leaves out B.", "The formation energy is relative to distorted bcc Eu (antiferromagnetic in r²SCAN), α-rhombohedral B, N₂ molecules and Cl₂ molecules.", "Another structure of this formula, one built by analogy with a form of Sr₂BN₂Cl, in space group Pnma, lies 6 meV per atom above the crystal.", "The relaxed crystal is itself among the listed phases, one from OQMD.", "The magnetic order is undecided, since the lowest states are too close to rank with confidence.", "Any gap is under 0.05 eV, as the valence and conduction bands touch or nearly do. r²SCAN puts europium's filled 4f states too high, which often closes a gap, and then makes its magnetic order unreliable. In that functional the crystal's electrons nearly fill whole bands, so the real one may well be a semiconductor."]}, "run_times": {"relaxation_and_ground_state": ["r²SCAN single point, 9 runs (spin-polarised): from 9 s (6 atoms, 100 k-points) to 33 s (6 atoms, 800 k-points) on 4 vCPUs (Intel Xeon), summing to 2.8 min.", "r²SCAN single point, 6 runs (spin-polarised): from 5 s (12 atoms, 196 k-points, light settings) to 25 s (12 atoms, 400 k-points) on 16 vCPUs, summing to 81 s.", "r²SCAN relaxation (6 atoms, 392 k-points, spin-polarised, 5 steps): 4 s on 16 vCPUs (AMD EPYC).", "r²SCAN single point with band energies, 2 runs (6 atoms, 800 k-points, spin-polarised): 17 s (bands at 277 k-points) and 20 s (bands at 739 k-points) on 16 vCPUs (Intel Xeon).", "r²SCAN single point with band energies, 2 runs (6 atoms, 800 k-points, spin-polarised): 22 s (bands at 18 k-points) and 28 s (bands at 33 k-points) on 4 vCPUs (Intel Xeon).", "Together these used 47 vCPU-minutes."]}}